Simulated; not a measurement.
{"formula": "Rb2CeU3O12", "space_group": "R-3m", "property": "band gap", "method": {"name": "HSE06, without phonons or spin–orbit coupling, but for the values that name the coupling", "program": "dft", "known_error": "In our three tests on gaps that end in an empty f level, HSE06 without spin–orbit coupling lay 0 to 1.1 eV above the measured optical gap."}, "notes": ["HSE06's band edges were sought on its k-mesh, at points where the ground state's bands lie at or near their edges, and where its own levels pointed to a narrower gap. So a place that symmetry doesn't fix is usually taken from those bands, and is only rough.", "The change that spin–orbit coupling makes to the gap is from HSE06 made self-consistent with it.", "Coordinates of k are in the reciprocal axes of the conventional cell."], "values": {"band_gap_eV": 3.56, "gap_type": "indirect", "valence_top_at": "near k = (0.33, 0.33, 0)", "conduction_bottom_at": "Γ", "least_direct_gap_eV": 3.63, "least_direct_gap_at": "zone-boundary point k = (0.5, 0, 0.5)", "band_gap_with_spin_orbit_eV": 3.19, "least_direct_gap_with_spin_orbit_eV": 3.23}, "structure": {"cell": {"a": 8.016, "c": 19.147}, "sites": [["Rb", "6c", 0, 0, 0.3435], ["Ce", "3a", 0, 0, 0], ["U", "9d", 0.5, 0, 0.5], ["O", "18h", 0.1228, 0.8772, 0.1866], ["O", "18h", 0.1351, 0.8649, 0.9356]], "relaxed_in": "r²SCAN", "starting_structure": "a calculated one from the Alexandria database"}, "ground_state": {"method": "r²SCAN", "program": "dft", "energy_above_hull_meV_per_atom": 65, "band_gap_eV": 2.08, "band_gap_with_spin_orbit_eV": 1.74, "magnetic_order": "none"}, "run_times": {"this_property": ["HSE06 single point with band energies, 2 runs (18 atoms, bands at 3 k-points): 34 s (16 k-points) and 56 s (3×3×3 k-mesh) on 16 vCPUs (AMD EPYC).", "HSE06+SOC single point with band energies (18 atoms, 16 k-points, bands at 3 k-points): 4.5 min on 32 vCPUs (Intel Xeon).", "Together these used 2.8 vCPU-hours."]}}